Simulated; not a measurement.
{"property": "capture of carriers at a defect's level", "host": "diamond", "formula": "C", "space_group": "Fd-3m", "defect": "Hf on a site of C", "symbol": "Hf_C", "level": "(+1/0)", "series": ["Capture at the levels of Hf_C in diamond", "Capture at the (+1/0) level of Hf_C in diamond, alone and with a neighbouring defect", "Capture at the (+1/0) level of defects on a site of C in diamond", "Capture at the (+1/0) level of Hf on a group-IV site, in several hosts"], "method": "Every value is calculated by DFT, and not measured, in our plane-wave PAW DFT code. Each is under its method's name: the screened hybrid HSE06; DD-r²SCAN, which is r²SCAN with a share of 1/ε∞ = 0.173 of unscreened exact exchange; the middle-range hybrid HISS; or plain r²SCAN, whose gap is too narrow. The cell has 216 sites, on r²SCAN's lattice, with a shifted 2×2×2 k-mesh and smooth cutoffs centred on 390 eV (HSE06, DD-r²SCAN, HISS and r²SCAN). Each charge's start came from a search of many sites, shapes and spins in r²SCAN and HSE06. HSE06 relaxed those starts. To find two states that a downhill path joins, one charge's structure is then given the other charge and relaxed. Each method relaxed both states at those spins, and followed each along the line through the minima, with closed shells kept unpolarised. Lower electronic states were searched for at both minima's structures, and not at the other points. The points take a looser SCF tolerance than the default, which moved a test's energy by under 0.2 meV. Where the carrier leaves its orbital on the defect, the difference of the two curves is extended as a straight line. Levels have Kumagai and Oba's correction (Phys. Rev. B 89, 195205), and count from that method's own band edges. Cross-sections follow Alkauskas, Yan and Van de Walle (Phys. Rev. B 90, 075202), on each method's anharmonic curves. All take HSE06's electron–phonon coupling with the bands within 26 meV of the edge, uncorrected for the cell's charge, and a point charge's Sommerfeld factor at HSE06's harmonic mean mass. That analysis is by our own code. There is no spin–orbit coupling, dispersion term, vibrational entropy or narrowing of the gap by vibrations.", "lab_check": {"result": "This kind missed most of the marks that were set before it was compared with measurements. Only its levels passed. The figures are HSE06's, mostly for Si, Ge and GaN, and no gate oxide or silicon nitride was checked.", "levels": "Passed in HSE06 and DD-r²SCAN, and missed in the other two. 55 of 57 were found, and missed by 0.13 eV on average (10% of the gap), and by up to 0.67. DD-r²SCAN's missed by 0.13, HISS's by 0.18 and r²SCAN's by 0.28. Differences within a host missed by 0.14 eV, which is 90% of their mean size, though those over 0.2 eV had the right sign in 93% of pairs. The only three in oxides (Ga₂O₃ and ZnO) were all about 0.4 eV too shallow (34 to 71% of their depth). HSE06's gaps of GaN and AlN are 8% too narrow, and the other hybrids' 5 to 16% too wide. Oxides' gaps may be further off.", "relaxation_energies": "Missed. 20 were too large by 0.17 eV on average (53% of the measured mean), as an offset and not a factor, and the other hybrids' were larger still. In GaN about 0.07 eV of that comes from how the measured ones are defined. Changes within a host were good to 28%, and those over 0.1 eV had the right sign in 96% of pairs. Ten phonon energies were 37% too low, largely as they leave out the ions beyond the cell.", "light": "Missed. All 16 energies were too low, by 0.45 eV on average (17%; DD-r²SCAN's missed by 12% and HISS's by 11%) and by up to 1.3 in ZnO, though changes over 0.2 eV within a host all had the right sign. Ten widths in GaN were within 11% on average, but their order was unreliable.", "cross_sections": "Missed badly. 30 of 44 got a value. The 16 that release under three times their relaxation energy were off by a median factor of 10, and by up to 10⁵. The other 14 were off by a median factor of about 6,000, and by up to 10¹⁰ or more, nearly all too low, as were all 7 at attractive centres.", "barriers": "Missed. The cross-sections' own had a value for only 11, which missed by 0.02 eV on average, or as much as their size. Of the 16 classical barriers on the curves, 8 were under 0.1 eV, and the rest were 0.12 to 2.3 eV. So a high barrier or a small cross-section here doesn't show that the real capture is slow."}, "known_error": "A random sample, of 69 levels of 25 defects, was repeated in HSE06 in a cell about twice as large, at one k-point. In gaps over 2 eV the levels moved by 0.3% of the gap on average, the relaxation energies by 1.5% of their mean and the barriers by 5% of theirs. In narrower gaps those were 1.3%, 7% and 27%, the last mostly in a few cases. Cross-sections typically moved under twofold, but at worst by over 10⁵ (in Ge). By the later, fuller set of those repeats, about one in nine distances between the minima, and one in seven Huang–Rhys factors, moved by 10% or more. Searching 26 crossings in all coordinates changed their barriers by about 20% of their mean, and lowered 5 by over 0.1 eV. In a small cell, VASP's HSE06 repeated 172 sums of the two relaxation energies to 0.3% of their mean in the wider gaps, and to 0.5% in the narrower. In one more it ended in another electronic state, and was 55% higher. A barrier that rests on an extended curve is rough. Searching 47 defects again, with three times the random moves, found a state that was over 0.1 eV lower at 5 of their 154 stable charges (3%), all in oxides.", "definitions": "Q is the mass-weighted distance along the straight line from the higher charge's minimum (x = 0) to the lower's (x = 1). A charge's relaxation energy is its energy at the other's structure above its own minimum. Its phonon energy is from the cell's curvature along Q about that minimum, and its Huang–Rhys factor counts the phonons in its relaxation. A barrier on the curves is the least classical energy at which the two states meet, with the carrier at its band's edge. Tunnelling or a crossing off the line can make a real activation energy far lower, and a repulsive centre's field adds to it. Marcus's is (released − λ)²/4λ, for the mean relaxation energy λ, where the two are within twofold. A capture is inverted if it releases more than the final charge's relaxation energy. Light's energies are vertical ones, between the level and that band's edge. They're given where they lie in the gap and both charges keep the carrier on the defect, and don't show that it glows. A width is at half height, for a Gaussian. It takes one vibration along the line for all those in the cell, and so is narrower than they would give wherever soft and stiff ones both take part. A cross-section is for direct capture by many phonons alone, into one final structure, and is the coefficient over √(3kT/m), with the density-of-states mass. It leaves out capture through excited or hydrogen-like states, other vibrations, Auger capture and light, so a real one can be far larger. The carrier is taken to be in its band, though many oxides trap holes by themselves. A host's atom between the sites, with an empty site beside it, has sometimes just swung aside by about 1 Å, with its bonds whole. A small v is a vacancy.", "notes_with_values_in_HSE06_unless_they_name_another_method": ["Some of these results are doubtful; see the notes after them."], "band_gap_eV": {"HSE06": 5.29, "DD-r²SCAN": 5.59, "HISS": 6.02, "r²SCAN": 4.36}, "level_above_valence_band_eV": {"HSE06": 0.51, "DD-r²SCAN": 0.63, "HISS": 0.76, "r²SCAN": 0.14}, "distance_between_the_minima_u½Å": {"HSE06": 1.75, "DD-r²SCAN": 1.28, "HISS": 1.29, "r²SCAN": 1.57}, "longest_move_of_an_atom_Å": {"HSE06": 0.12, "DD-r²SCAN": 0.12, "HISS": 0.13, "r²SCAN": 0.11}, "states": [{"charge": 1, "net_spin_μB": 1, "structure_in_HSE06": "One Hf lies 0.40 Å from a 4-fold site of C, with 12 C at 1.89 to 2.66 Å. Only an atom's twelve nearest neighbours are counted, and others may be as near as the last.", "relaxation_energy_eV": {"HSE06": 0.28, "DD-r²SCAN": 0.28, "HISS": 0.32, "r²SCAN": 0.2}, "phonon_energy_meV": {"HSE06": 28, "DD-r²SCAN": 37, "HISS": 39, "r²SCAN": 28}, "Huang_Rhys_factor": {"HSE06": 10.0, "DD-r²SCAN": 7.6, "HISS": 8.3, "r²SCAN": 7.2}}, {"charge": 0, "net_spin_μB": 0, "structure_in_HSE06": "One Hf lies 0.44 Å from a 4-fold site of C, with 12 C at 1.88 to 2.66 Å. Only an atom's twelve nearest neighbours are counted, and others may be as near as the last.", "relaxation_energy_eV": {"HSE06": 0.33, "DD-r²SCAN": 0.29, "HISS": 0.33, "r²SCAN": 0.29}, "phonon_energy_meV": {"HSE06": 31, "DD-r²SCAN": 40, "HISS": 42, "r²SCAN": 32}, "Huang_Rhys_factor": {"HSE06": 11.0, "DD-r²SCAN": 7.3, "HISS": 7.8, "r²SCAN": 9.1}}], "electron_capture": {"reaction": "Hf_C(+1) + e⁻ → Hf_C(0)", "centre": "attractive", "energy_released_eV": {"HSE06": 4.79, "DD-r²SCAN": 4.96, "HISS": 5.26, "r²SCAN": 4.22}, "barrier_rests_on_an_extended_curve_in": "HSE06, DD-r²SCAN, HISS and r²SCAN", "barrier_on_the_curves_eV": {"HSE06": "over 2.5", "DD-r²SCAN": "over 2.5", "HISS": "over 2.5", "r²SCAN": "over 2.5"}, "Marcus's_barrier_eV": {"HSE06": "over 2.5", "DD-r²SCAN": "over 2.5", "HISS": "over 2.5", "r²SCAN": "over 2.5"}, "emitted_light_eV": {"HSE06": 4.45, "DD-r²SCAN": 4.67, "HISS": 4.93, "r²SCAN": 3.93}, "its_width_at_0_K_eV": {"HSE06": 0.24, "DD-r²SCAN": 0.24, "HISS": 0.26, "r²SCAN": 0.23}, "absorbed_light_that_frees_the_carrier_eV": {"HSE06": 5.06, "DD-r²SCAN": 5.24, "HISS": 5.58}, "doubts_on_the_cross_section": "In HSE06 the capture releases over three times its relaxation energy, where one vibration gives far too little, and other routes usually take over. The coupling is that of one of several orbitals of nearly the same energy, so the carrier's own may differ. An attractive centre often captures much faster through its hydrogen-like states.", "direct_multiphonon_cross_section_at_300_K_cm²": {"HSE06": "under 1e-24", "DD-r²SCAN": "under 1e-24", "HISS": "under 1e-24", "r²SCAN": "under 1e-24"}, "in_HSE06": {"coupling_eV_per_u½Å": 0.07, "coupling_taken_at": "Hf_C(0)", "Sommerfeld_factor_at_300_K": 17.0}}, "hole_capture": {"reaction": "Hf_C(0) + h⁺ → Hf_C(+1)", "centre": "neutral", "energy_released_eV": {"HSE06": 0.51, "DD-r²SCAN": 0.63, "HISS": 0.76, "r²SCAN": 0.14}, "barrier_rests_on_an_extended_curve_in": "HSE06, DD-r²SCAN, HISS and r²SCAN", "barrier_on_the_curves_eV": {"HSE06": 0.06, "r²SCAN": 0.01}, "Marcus's_barrier_eV": {"HSE06": 0.03, "DD-r²SCAN": 0.1, "HISS": 0.15, "r²SCAN": 0.01}, "emitted_light_eV": {"HSE06": 0.23, "DD-r²SCAN": 0.35, "HISS": 0.44}, "its_width_at_0_K_eV": {"DD-r²SCAN": 0.24, "HISS": 0.27}, "absorbed_light_that_frees_the_carrier_eV": {"HSE06": 0.84, "DD-r²SCAN": 0.92, "HISS": 1.09, "r²SCAN": 0.42}, "direct_multiphonon_cross_section_at_300_K_cm²": {"HSE06": 6.1e-15, "DD-r²SCAN": 9.7e-16, "HISS": 3.5e-16, "r²SCAN": 1.1e-14}, "its_range_among_the_hybrids_in_decades": 1.2, "in_HSE06": {"coupling_eV_per_u½Å": 0.054, "coupling_taken_at": "Hf_C(+1)", "Sommerfeld_factor_at_300_K": 1.0, "coefficient_at_300_K_cm³_per_s": 9.1e-08, "cross_section_cm²": {"150 K": 4.4e-15, "450 K": 7.3e-15}, "its_activation_energy_near_300_K_eV": 0.01}}, "agreement_between_methods": {"the_level_lies": {"in the gap's lower half": "HSE06, DD-r²SCAN, HISS and r²SCAN"}, "the_lower_barrier_on_the_curves_is": {"the hole's": "HSE06, DD-r²SCAN, HISS and r²SCAN"}, "the_electron's_capture_is": {"inverted": "HSE06, DD-r²SCAN, HISS and r²SCAN"}, "the_hole's_capture_is": {"inverted": "HSE06, DD-r²SCAN and HISS", "not inverted": "r²SCAN"}, "range_of_λ_among_the_hybrids_as_percent_of_its_mean": 12}, "atoms_in_HSE06": {"orbital_that_takes_the_carrier": "By Löwdin's projections at x = 0.5 and one k-point, which can make like atoms differ, it has 22% on Hf1 (mostly d), 22% on C2 (mostly p) and 21% on C1 (mostly p), and 4% on the half of the atoms that is furthest from the defect.", "bonds_and_near_distances_that_change_most_Å_from_+1_to_0": ["C1–C2 3.39 → 3.25", "C5–Hf1 2.535 → 2.662", "C6–Hf1 2.535 → 2.663", "C8–Hf1 2.800 → 2.922", "C9–Hf1 2.810 → 2.898", "C4–Hf1 2.340 → 2.255", "C7–Hf1 2.664 → 2.580"], "columns": "atom | place at x = 0, in Å from the defect's middle | move to x = 1, in Å | moments at x = 0 and 1, in μB", "nearest_atoms": ["Hf1 | 0.00 0.00 0.00 | -0.07 -0.06 0.07 | 0.18 0.00", "C1 | -0.99 0.79 -1.40 | 0.08 -0.01 0.01 | 0.20 0.00", "C2 | 1.40 0.79 0.99 | -0.02 -0.01 -0.08 | 0.20 0.00", "C3 | -0.87 -1.46 0.87 | -0.04 -0.05 0.04 | 0.01 0.00", "C4 | -1.64 -0.36 1.63 | -0.02 -0.02 0.02 | 0.01 0.00", "C5 | 2.03 1.51 -0.16 | 0.02 0.03 -0.01 | 0.03 0.00", "C6 | 0.15 1.51 -2.03 | 0.01 0.03 -0.02 | 0.03 0.00", "C7 | -2.51 0.56 0.69 | 0.01 0.00 0.00 | 0.00 0.00", "C8 | 1.06 2.36 -1.06 | 0.01 0.01 -0.01 | 0.01 0.00", "C9 | 1.97 -0.32 -1.98 | -0.01 0.01 0.01 | 0.00 0.00"]}, "curves_in_HSE06": {"columns": "x | Q in u½Å | the cell's energy in eV above its own minimum, of Hf_C(+1) | of Hf_C(0). Brackets mark a point that the curve leaves out, as one charge's electrons are changing their state there or before it, and a dash one that wasn't obtained.", "points": ["-3.13 | -5.46 | 2.646 | (4.108)", "-2.32 | -4.05 | 1.413 | 2.825", "-1.49 | -2.60 | 0.589 | 1.768", "-0.71 | -1.24 | 0.137 | 0.915", "0.00 | 0.00 | 0.000 | 0.334", "0.25 | 0.44 | 0.017 | 0.191", "0.50 | 0.87 | 0.070 | 0.086", "0.75 | 1.31 | 0.156 | 0.022", "1.00 | 1.75 | 0.277 | 0.000", "1.64 | 2.86 | (0.250) | 0.144", "2.30 | 4.01 | – | 0.602", "2.97 | 5.19 | – | 1.402", "3.68 | 6.42 | – | 2.610"]}, "host_crystal": {"primitive_cell_Å": ["0.0000 1.7799 -1.7799", "-1.7799 -1.7799 0.0000", "0.0000 1.7799 1.7799"], "supercell_matrix": [[-3, 0, 3], [-3, 0, -3], [-3, -6, -3]], "nearest_image_Å": 10.7, "means_over_directions_in_r²SCAN": {"optical_permittivity": 5.78, "static_permittivity": 5.78}, "masses_of_one_band_and_valley_in_HSE06": {"electron": {"density_of_states": 0.48, "harmonic_mean": 0.37}, "hole": {"density_of_states": 0.61, "harmonic_mean": 0.33}}}, "notes_on_the_results": {"notes_with_values_in_HSE06_unless_they_name_another_method": ["In r²SCAN the carrier changes its orbital on the defect between the minima. The curves keep to one orbital, so barriers beyond that change are less sure."]}, "run_times": ["HSE06 relaxation and search for lower electronic states in our DFT code, 3 runs (216 atoms): 20 to 25 s each on one H200.", "HSE06 in our DFT code: both charges' relaxations, the points of both curves, and the searches for lower electronic states (216 atoms): 185 s on one H200.", "HSE06 relaxation of the perfect supercell, and band edges in the primitive cell, in our DFT code (216 atoms): 9 s on one H200.", "HSE06 electron–phonon couplings with the band edges in our DFT code (216 atoms): 107 s on one H100.", "DD-r²SCAN in our DFT code: both charges' relaxations, the points of both curves, and the searches for lower electronic states (216 atoms): 241 s on one H200.", "DD-r²SCAN relaxation of the perfect supercell, and band edges in the primitive cell, in our DFT code (216 atoms): 15 s on one H200.", "HISS in our DFT code: both charges' relaxations, the points of both curves, and the searches for lower electronic states (216 atoms): 217 s on one H200.", "HISS relaxation of the perfect supercell, and band edges in the primitive cell, in our DFT code (216 atoms): 27 s on one H200.", "r²SCAN in our DFT code: both charges' relaxations, the points of both curves, and the searches for lower electronic states (216 atoms): 1,126 s on 32 vCPUs (Intel Xeon).", "r²SCAN relaxation of the perfect supercell, and band edges in the primitive cell, in our DFT code (216 atoms): 27 s on 32 vCPUs (Intel Xeon)."]}